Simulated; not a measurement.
{"property": "core-level binding energies and their shifts (XPS)", "surface": "Ru(0001), with a quarter layer of O in hcp hollows (2×2)", "species": "What this step leaves on the surface.", "step": "Dissociative adsorption, on Ru(0001), with a quarter layer of O in hcp hollows (2×2): H₂ dissociates at a bond to H", "equation": "H₂ → H* + H*", "notation": "A star marks what is bound to the surface.", "molecules": ["H₂, hydrogen"], "structure_from": "r²SCAN+rVV10 in our DFT code relaxed it, after a search with a learned potential. In that functional the step's energy is -0.87 eV, where a negative one is downhill. That doesn't show that the step occurs, and the product may have lower forms.", "series": ["Core levels after a step on several surfaces: H₂ dissociates at a bond to H, changing the surface", "Core levels after a step on Ru(0001), with a quarter layer of O in hcp hollows (2×2): HY dissociates at a bond to H, changing the molecule HY"], "slab": "The slab was cut from the bulk crystal, with 4 atomic layers. The lowest 2 are held at the bulk's places. Here its cell has 64 Ru, 4 O and 2 H in all, on 1.01 nm², which makes 0.99 of the added species per nm².", "definition": "A binding energy is the energy that takes one electron out of that atom's core shell, with the other electrons relaxed and the nuclei held, as in the main line of an X-ray photoelectron spectrum (XPS). It counts from the Fermi level. For a shift from a gas, the clean face's work function is added. A shift is this line less the other, so that a positive one is a higher binding energy. Its initial-state part is the change in the depth of the shell's Kohn–Sham level without a hole, and its final-state part is the rest, which is negative where the hole is better screened. Satellites, multiplets and vibrations are left out.", "method": "Plane-wave PAW DFT in VASP 6.6.1, in r²SCAN, RPBE and PBEsol, all on that one structure, with a cutoff of 450 eV, real-space projectors, Gaussian smearing of 0.15 eV, a shifted 3×3 mesh, and the Coulomb kernel cut off across the vacuum. The PAW files are Ru, O and H. Each energy is the difference of two self-consistent total energies, with and without the hole (ΔSCF). The hole is spherical and has no spin, and the rest of the core is frozen. The runs have no spin. The electron goes to the Fermi level. Our own classical correction, for a charge and its mirror image with the calculated dipole, takes out the repulsion of the hole's periodic images. Charges are Bader's, from critic2, and count the hole's own. They're only a rough guide to a shift, since a hole makes its atom's basin swell, and the border between two atoms of one element moves easily. So a species' gain of Bader electrons overstates what the hole draws from the slab, most of all where its atom is bonded to the surface. A bond here is a distance within about 0.4 Å of the sum of two covalent radii.", "scale": "The calculation gives only differences, so each functional is made to match one measured line of each element, which no shift depends on: Ru 3d5/2 at 280 eV from the Fermi level in ruthenium (as given by the X-Ray Data Booklet).", "known_errors": "Our lab check was on faces of metals, clean and with atoms or small molecules. r²SCAN missed 19 measured shifts of the substrate's own top atoms by 0.07 eV on average, or 20% of their mean size (RPBE by 0.06 eV and PBEsol by 0.06 eV), and by 0.1 at most, and had the right sign in 15 of the 15 of 0.2 eV or more. It missed 34 binding energies by 0.20 eV on average, or 0.05% (RPBE by 0.26 eV and PBEsol by 0.27 eV), and by 0.7 at most. In a change of those from one species or surface to another it missed by 0.29 eV, or 23% of the changes' mean size. That met our own marks. On the molecules by which we chose the PAW files, r²SCAN's shifts differed on average from those of all-electron PySCF, whose whole core relaxes, by 0.34 eV for Ru (5%; 3 molecules; 0.07 eV in the final-state part alone). In tests on Al, Cu or Ru, a line moved by 0.02 eV on average and 0.07 at most with the holes twice as far apart, at the same coverage (6 holes, in PBEsol); by 0.01 eV on average and 0.02 at most with a finer k-mesh (6 holes, in PBEsol); by 0.04 eV on average and 0.14 at most with a cutoff of 600 eV and exact projectors (6 holes, in r²SCAN). At the top of a tall species the holes' distance moved one by 0.11 eV. No thicker slab of a metal was tested. No shift of a surface species from a free molecule was checked against measurements, and such a one also has the error of the face's vacuum level. The lines are for this coverage, and include the field of the species in the other cells. In three PBEsol tests outside metals, a quarter of the coverage moved a line by 0.14 to 0.37 eV, or 14 to 27% of the species' change to the vacuum level. A line also depends on its structure: bonds 0.02 Å shorter moved one molecule's Hf 4f by 0.22 eV.", "substrate": {"about": "Its own lines are of a hole in a supercell of 96 atoms of the bulk crystal, at the slab's calculated lattice. The scales' crystals have lattices of their own, so even a pure metal's line can differ a little from the one that sets its scale.", "binding_energy_eV": {"Ru 3d5/2": {"r²SCAN": 279.99, "RPBE": 280.0, "PBEsol": 279.99}}, "clean_face's_work_function_eV": {"r²SCAN": 5.21, "RPBE": 5.02, "PBEsol": 5.3}, "work_function_with_the_species_in_r²SCAN_eV": 5.26}, "lines": [{"line": "Ru 3d5/2", "atom": "Ru1", "which_is": "surface Ru bonded to 2 H and 9 Ru", "atoms_like_it_with_itself": 1, "bond_lengths_ang": {"H": [1.83, 1.83], "Ru": "2.59 to 2.74"}, "height_over_the_clean_face's_outermost_heavy_atom_ang": -1.2, "binding_energy_eV": {"r²SCAN": 279.55, "RPBE": 279.58, "PBEsol": 279.56}, "shifts": [{"from": "the substrate's own line", "eV": {"r²SCAN": -0.45, "RPBE": -0.42, "PBEsol": -0.43}, "initial-state_part_in_r²SCAN_eV": -0.37, "final-state_part_in_r²SCAN_eV": -0.08}], "in_r²SCAN": {"bader_charge_without_and_with_the_hole_e": [0.1, -0.22], "correction_for_the_hole's_images_already_included_eV": 0.0}}, {"line": "Ru 3d5/2", "atom": "Ru2", "which_is": "surface Ru bonded to H, O and 9 Ru", "atoms_like_it_with_itself": 4, "bond_lengths_ang": {"H": [1.89], "O": [2.01], "Ru": "2.55 to 2.85"}, "height_over_the_clean_face's_outermost_heavy_atom_ang": -1.1, "binding_energy_eV": {"r²SCAN": 280.09, "RPBE": 280.07, "PBEsol": 280.06}, "shifts": [{"from": "the substrate's own line", "eV": {"r²SCAN": 0.1, "RPBE": 0.08, "PBEsol": 0.07}, "initial-state_part_in_r²SCAN_eV": 0.16, "final-state_part_in_r²SCAN_eV": -0.06}], "in_r²SCAN": {"bader_charge_without_and_with_the_hole_e": [0.28, -0.04], "correction_for_the_hole's_images_already_included_eV": 0.0}}], "agreement_of_the_functionals": {"shifts_whose_sign_they_agree_on": 1, "shifts_whose_sign_they_disagree_on": 0, "other_shifts_within_0.1_eV_of_zero_in_one_or_more": 1, "their_mean_span": "0.03 eV, or 9% of the shifts' mean size"}, "clean_face's_top_atoms'_binding_energies_in_r²SCAN_eV": ["Ru bonded to O and 9 Ru, 1.1 Å deep: 280.10", "Ru bonded to 9 Ru, 1.2 Å deep: 279.49", "Ru bonded to 12 Ru, 3.2 Å deep: 280.20"], "structure": {"about": "In Å, with z along the outward normal. The atoms with lines are numbered, and the rest of the species and the slab's nearest atoms follow.", "cell_ang": [[10.788, 0.0, 0.0], [-5.394, 9.343, 0.0], [0.0, 0.0, 18.0]], "atoms": ["Ru1 0.00 0.00 0.00", "Ru2 -1.28 -2.40 0.08", "H 1.26 0.73 1.11", "H 0.00 -1.46 1.11", "O -2.74 -1.56 1.19", "Ru 0.01 -4.60 0.04", "Ru 1.30 -2.40 0.08", "Ru 1.39 0.79 -2.04", "Ru 0.01 -1.60 -2.04", "Ru -1.36 0.79 -2.05", "Ru -1.32 -3.88 -2.05", "Ru -2.68 -4.68 -0.06", "Ru -2.68 0.08 0.05", "Ru -1.41 2.28 0.05", "Ru 1.44 2.31 0.08", "Ru -2.69 -1.56 -2.10", "Ru 2.73 0.07 0.08", "Ru -4.12 -2.39 0.04", "O -0.02 3.15 1.19", "O 2.77 -1.60 1.19"]}, "run_times": ["the ground state of a slab in VASP, in PBEsol and then RPBE and then r²SCAN (70 atoms): 1,483 s on 16 vCPUs (AMD EPYC).", "a core hole of a slab in VASP, in PBEsol and then RPBE and then r²SCAN, 2 runs (70 atoms): 1,281 to 2,160 s each on 16 vCPUs (AMD EPYC)."]}